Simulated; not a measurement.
{"series": "the passivants of one O vacancy (at O65, a vacancy of O) in a stack of amorphous HfO₂ on amorphous In₃GaZn₂O₈, by the passivant", "what_changes": "the passivant", "about": "These values are gathered from the members' own records, and the series may have further members that aren't given here. A pair of members is compared in the methods that have both. The methods disagree on it if two put it in opposite orders, each by more than any stated margin, and it's otherwise too close to tell if one is within that margin. Signs are counted likewise. A percentage is null where the mean size is within the margin. Agreement between methods doesn't show that they're right.", "quantities": [{"quantity": "the binding energy against the free atoms or radicals, in eV, with the Fermi level at mid-gap in amorphous In₃GaZn₂O₈", "methods_and_checks": ["Plane-wave PAW DFT, with waves that fade out about a cutoff of 510 eV and end at 561, the one k-point (¼, ¼, ¼) and 0.01 eV of Gaussian smearing. The meta-GGA r²SCAN and the screened hybrid HSE06 each relaxed all the atoms, at a fixed lattice. The learned potential PET-MAD proposed the forms. Each defect is in its lowest held charge, and a group such as OH is whole unless a note says otherwise. A layer's band edges are calculated apart, in the same functional on a k-mesh, and lined up by the potential at its inner atoms. They are the bulk material's, and lack a thin layer's confinement, though a monolayer's are those of the lone sheet. A crystal's have r²SCAN's shift from spin–orbit coupling, which nothing else has, and a glass's lie in the tails of its bands. Against 10 measured activation energies of H₂'s reaction with dangling bonds and of the H's loss, with zero-point terms, HSE06 was 0.35 eV off on average (16% of their size). That missed our marks, but beat predicting no change between like cases. The others' mean misses were: HISS 0.36 eV (17%), r²SCAN 0.39 eV (18%). At the Si and Ge of a channel, its barriers counted from H₂ in the gas were on average 0.33 eV too low (21%), and its energies to free an H atom 0.48 eV too high (18%). Some of the measured barriers count from H₂ dissolved in the oxide, which could move that first error by 0.1 eV (6%) either way. Those are all in Si, SiGe, SiC or SiO₂, and no other material's, passivant's or step's energy was checked. r²SCAN's anharmonic X–H stretches were on average 2.6% from 12 measured ones, some of them on free surfaces. That failed our check, as it did no better between like cases than predicting no change. Against 10 measured levels of dangling bonds at Si and SiC under SiO₂, HSE06 was 0.58 eV off on average (28% of the gap). That failed our check, as it did no better between like cases than predicting no change. On Si its +1/0 levels were on average 0.31 eV too low (28%), and its 0/−1 levels 0.13 eV too high (12%). On SiC those of a C adatom over a second-layer C, which may not be the measured centre, were 2.01 eV too high (62%). Against 46 measured levels of main-group defects in bulk crystals, placed in the middle of such stacks' channels, HSE06 gave a value for 43, and was 0.13 eV off on average (7% of the gap). That missed our marks, but beat predicting no change between like cases. Against 24 measured levels of transition metals placed likewise, HSE06 was 0.18 eV off on average (13% of the gap). That passed our check. Against 9 measured levels in insulators, which are less surely assigned, HSE06 gave a value for 7, and was 0.54 eV off on average (8% of the insulator's calculated gap), mostly too low. That missed our marks, but beat predicting no change between like cases. Against 36 measured valence offsets at insulators, HSE06 was 0.73 eV off on average (36% of their size), mostly too low. That missed our marks, but beat predicting no change between like cases. HSE06's isotropic hyperfine couplings were a median of 22% from 9 measured ones. That missed our marks, but beat predicting no change between like cases."], "members": [{"member": "2 F", "note": "At mid-gap HSE06 has the charge +2 when bare, and 0 with the passivant.", "HSE06": 4.96, "HISS": 4.97, "r²SCAN": 6.45}, {"member": "2 H", "note": "At mid-gap HSE06 has the charge +2 when bare, and +4 with the passivant. In HSE06's charge +4 the passivant has left the vacancy's neighbours, and bonds only to O185 and O260. That charge's energies and levels are those of the open vacancy with the passivant beside it.", "HSE06": 7.3, "HISS": 7.42, "r²SCAN": 6.73}, {"member": "F", "note": "At mid-gap HSE06 has the charge +2 when bare, and +1 with the passivant.", "HSE06": 3.17, "HISS": 3.11, "r²SCAN": 4.01}, {"member": "H", "note": "At mid-gap HSE06 has the charge +2 when bare, and +3 with the passivant. In HSE06's charge +3 the passivant has left the vacancy's neighbours, and bonds only to O118. That charge's energies and levels are those of the open vacancy with the passivant beside it. In HSE06's charge +1 the passivant has left the vacancy's neighbours, and bonds only to O121. That charge's energies and levels are those of the open vacancy with the passivant beside it. With the passivant: In r²SCAN charge +3 lies 0.37 eV lower, by its relaxation alone, once the defect has moved to a site nearby, which isn't counted here. With the passivant: In charge +1 the atoms ended in different forms in HSE06 and r²SCAN, so part of their difference is one of structure.", "HSE06": 3.5, "HISS": 3.5, "r²SCAN": 3.22}, {"member": "N", "note": "At mid-gap HSE06 has the charge +2 when bare, and +4 with the passivant. In HSE06's charge +4 the passivated vacancy has moved or spread, by the test that the bare one has. Such a charge's energies and levels include that rearrangement. With the passivant: In HSE06 these atoms have left their sites in the clean stack, by up to 2.3 Å: in charge +5 and +4, N261 and O121; in charge +3, +2 and +1, N261. The energies and levels of such a charge include that rearrangement. ", "HSE06": 2.06, "HISS": 1.72, "r²SCAN": 1.66}], "agreement": {"margin": 0.05, "all methods": {"on_each_member's_sign": {"agree": 5, "disagree": 0}, "on_each_pair's_order": {"agree": 9, "disagree": 1}}, "HISS against HSE06": {"on_each_member's_sign": {"agree": 5, "disagree": 0}, "on_each_pair's_order": {"agree": 10, "disagree": 0}, "mean_difference": -0.054, "mean_absolute_difference_as_percent_of_the_mean_size": 2.5, "mean_absolute_difference_in_changes_between_members_as_percent_of_their_mean_size": 8.1}, "r²SCAN against HSE06": {"on_each_member's_sign": {"agree": 5, "disagree": 0}, "on_each_pair's_order": {"agree": 9, "disagree": 1}, "mean_difference": 0.216, "mean_absolute_difference_as_percent_of_the_mean_size": 17.1, "mean_absolute_difference_in_changes_between_members_as_percent_of_their_mean_size": 43.7}}}, {"quantity": "the energy that passivation takes up, in eV, with atoms exchanged with their elements and the Fermi level at mid-gap in amorphous In₃GaZn₂O₈", "methods_and_checks": ["Plane-wave PAW DFT, with waves that fade out about a cutoff of 510 eV and end at 561, the one k-point (¼, ¼, ¼) and 0.01 eV of Gaussian smearing. The meta-GGA r²SCAN and the screened hybrid HSE06 each relaxed all the atoms, at a fixed lattice. The learned potential PET-MAD proposed the forms. Each defect is in its lowest held charge, and a group such as OH is whole unless a note says otherwise. A layer's band edges are calculated apart, in the same functional on a k-mesh, and lined up by the potential at its inner atoms. They are the bulk material's, and lack a thin layer's confinement, though a monolayer's are those of the lone sheet. A crystal's have r²SCAN's shift from spin–orbit coupling, which nothing else has, and a glass's lie in the tails of its bands. Against 10 measured activation energies of H₂'s reaction with dangling bonds and of the H's loss, with zero-point terms, HSE06 was 0.35 eV off on average (16% of their size). That missed our marks, but beat predicting no change between like cases. The others' mean misses were: HISS 0.36 eV (17%), r²SCAN 0.39 eV (18%). At the Si and Ge of a channel, its barriers counted from H₂ in the gas were on average 0.33 eV too low (21%), and its energies to free an H atom 0.48 eV too high (18%). Some of the measured barriers count from H₂ dissolved in the oxide, which could move that first error by 0.1 eV (6%) either way. Those are all in Si, SiGe, SiC or SiO₂, and no other material's, passivant's or step's energy was checked. r²SCAN's anharmonic X–H stretches were on average 2.6% from 12 measured ones, some of them on free surfaces. That failed our check, as it did no better between like cases than predicting no change. Against 10 measured levels of dangling bonds at Si and SiC under SiO₂, HSE06 was 0.58 eV off on average (28% of the gap). That failed our check, as it did no better between like cases than predicting no change. On Si its +1/0 levels were on average 0.31 eV too low (28%), and its 0/−1 levels 0.13 eV too high (12%). On SiC those of a C adatom over a second-layer C, which may not be the measured centre, were 2.01 eV too high (62%). Against 46 measured levels of main-group defects in bulk crystals, placed in the middle of such stacks' channels, HSE06 gave a value for 43, and was 0.13 eV off on average (7% of the gap). That missed our marks, but beat predicting no change between like cases. Against 24 measured levels of transition metals placed likewise, HSE06 was 0.18 eV off on average (13% of the gap). That passed our check. Against 9 measured levels in insulators, which are less surely assigned, HSE06 gave a value for 7, and was 0.54 eV off on average (8% of the insulator's calculated gap), mostly too low. That missed our marks, but beat predicting no change between like cases. Against 36 measured valence offsets at insulators, HSE06 was 0.73 eV off on average (36% of their size), mostly too low. That missed our marks, but beat predicting no change between like cases. HSE06's isotropic hyperfine couplings were a median of 22% from 9 measured ones. That missed our marks, but beat predicting no change between like cases."], "members": [{"member": "2 F", "note": "At mid-gap HSE06 has the charge +2 when bare, and 0 with the passivant.", "HSE06": -3.4, "HISS": -3.68, "r²SCAN": -4.74}, {"member": "2 H", "note": "At mid-gap HSE06 has the charge +2 when bare, and +4 with the passivant. In HSE06's charge +4 the passivant has left the vacancy's neighbours, and bonds only to O185 and O260. That charge's energies and levels are those of the open vacancy with the passivant beside it.", "HSE06": -2.77, "HISS": -2.89, "r²SCAN": -2.06}, {"member": "F", "note": "At mid-gap HSE06 has the charge +2 when bare, and +1 with the passivant.", "HSE06": -2.4, "HISS": -2.46, "r²SCAN": -3.15}, {"member": "H", "note": "At mid-gap HSE06 has the charge +2 when bare, and +3 with the passivant. In HSE06's charge +3 the passivant has left the vacancy's neighbours, and bonds only to O118. That charge's energies and levels are those of the open vacancy with the passivant beside it. In HSE06's charge +1 the passivant has left the vacancy's neighbours, and bonds only to O121. That charge's energies and levels are those of the open vacancy with the passivant beside it. With the passivant: In r²SCAN charge +3 lies 0.37 eV lower, by its relaxation alone, once the defect has moved to a site nearby, which isn't counted here. With the passivant: In charge +1 the atoms ended in different forms in HSE06 and r²SCAN, so part of their difference is one of structure.", "HSE06": -1.24, "HISS": -1.24, "r²SCAN": -0.88}, {"member": "N", "note": "At mid-gap HSE06 has the charge +2 when bare, and +4 with the passivant. In HSE06's charge +4 the passivated vacancy has moved or spread, by the test that the bare one has. Such a charge's energies and levels include that rearrangement. With the passivant: In HSE06 these atoms have left their sites in the clean stack, by up to 2.3 Å: in charge +5 and +4, N261 and O121; in charge +3, +2 and +1, N261. The energies and levels of such a charge include that rearrangement. ", "HSE06": 2.85, "HISS": 2.97, "r²SCAN": 3.13}], "agreement": {"margin": 0.05, "all methods": {"on_each_member's_sign": {"agree": 5, "disagree": 0}, "on_each_pair's_order": {"agree": 9, "disagree": 1}}, "HISS against HSE06": {"on_each_member's_sign": {"agree": 5, "disagree": 0}, "on_each_pair's_order": {"agree": 10, "disagree": 0}, "mean_difference": -0.068, "mean_absolute_difference_as_percent_of_the_mean_size": 4.6, "mean_absolute_difference_in_changes_between_members_as_percent_of_their_mean_size": 6.6}, "r²SCAN against HSE06": {"on_each_member's_sign": {"agree": 5, "disagree": 0}, "on_each_pair's_order": {"agree": 9, "disagree": 1}, "mean_difference": -0.148, "mean_absolute_difference_as_percent_of_the_mean_size": 27.2, "mean_absolute_difference_in_changes_between_members_as_percent_of_their_mean_size": 37.1}}}, {"quantity": "the level +4/+2 with the passivant, in eV over the valence edge of amorphous In₃GaZn₂O₈", "methods_and_checks": ["Plane-wave PAW DFT, with waves that fade out about a cutoff of 510 eV and end at 561, the one k-point (¼, ¼, ¼) and 0.01 eV of Gaussian smearing. The meta-GGA r²SCAN and the screened hybrid HSE06 each relaxed all the atoms, at a fixed lattice. The learned potential PET-MAD proposed the forms. Each defect is in its lowest held charge, and a group such as OH is whole unless a note says otherwise. A layer's band edges are calculated apart, in the same functional on a k-mesh, and lined up by the potential at its inner atoms. They are the bulk material's, and lack a thin layer's confinement, though a monolayer's are those of the lone sheet. A crystal's have r²SCAN's shift from spin–orbit coupling, which nothing else has, and a glass's lie in the tails of its bands. Against 10 measured activation energies of H₂'s reaction with dangling bonds and of the H's loss, with zero-point terms, HSE06 was 0.35 eV off on average (16% of their size). That missed our marks, but beat predicting no change between like cases. The others' mean misses were: HISS 0.36 eV (17%), r²SCAN 0.39 eV (18%). At the Si and Ge of a channel, its barriers counted from H₂ in the gas were on average 0.33 eV too low (21%), and its energies to free an H atom 0.48 eV too high (18%). Some of the measured barriers count from H₂ dissolved in the oxide, which could move that first error by 0.1 eV (6%) either way. Those are all in Si, SiGe, SiC or SiO₂, and no other material's, passivant's or step's energy was checked. r²SCAN's anharmonic X–H stretches were on average 2.6% from 12 measured ones, some of them on free surfaces. That failed our check, as it did no better between like cases than predicting no change. Against 10 measured levels of dangling bonds at Si and SiC under SiO₂, HSE06 was 0.58 eV off on average (28% of the gap). That failed our check, as it did no better between like cases than predicting no change. On Si its +1/0 levels were on average 0.31 eV too low (28%), and its 0/−1 levels 0.13 eV too high (12%). On SiC those of a C adatom over a second-layer C, which may not be the measured centre, were 2.01 eV too high (62%). Against 46 measured levels of main-group defects in bulk crystals, placed in the middle of such stacks' channels, HSE06 gave a value for 43, and was 0.13 eV off on average (7% of the gap). That missed our marks, but beat predicting no change between like cases. Against 24 measured levels of transition metals placed likewise, HSE06 was 0.18 eV off on average (13% of the gap). That passed our check. Against 9 measured levels in insulators, which are less surely assigned, HSE06 gave a value for 7, and was 0.54 eV off on average (8% of the insulator's calculated gap), mostly too low. That missed our marks, but beat predicting no change between like cases. Against 36 measured valence offsets at insulators, HSE06 was 0.73 eV off on average (36% of their size), mostly too low. That missed our marks, but beat predicting no change between like cases. HSE06's isotropic hyperfine couplings were a median of 22% from 9 measured ones. That missed our marks, but beat predicting no change between like cases."], "members": [{"member": "2 H", "note": "In HSE06's charge +4 the passivant has left the vacancy's neighbours, and bonds only to O185 and O260. That charge's energies and levels are those of the open vacancy with the passivant beside it.", "HSE06": 2.54, "HISS": 3.11, "TASK": 1.47, "r²SCAN": 1.57}, {"member": "N", "note": "In HSE06's charge +4 the passivated vacancy has moved or spread, by the test that the bare one has. Such a charge's energies and levels include that rearrangement. With the passivant: In HSE06 these atoms have left their sites in the clean stack, by up to 2.3 Å: in charge +5 and +4, N261 and O121; in charge +3, +2 and +1, N261. The energies and levels of such a charge include that rearrangement. ", "HSE06": 1.34, "HISS": 1.74, "TASK": 0.32, "r²SCAN": 0.41}], "agreement": {"margin": 0.05, "HISS against HSE06": {"on_each_member's_sign": {"agree": 2, "disagree": 0}, "on_each_pair's_order": {"agree": 1, "disagree": 0}, "mean_difference": 0.485, "mean_absolute_difference_as_percent_of_the_mean_size": 25.0, "mean_absolute_difference_in_changes_between_members_as_percent_of_their_mean_size": 14.2}, "TASK against HSE06": {"on_each_member's_sign": {"agree": 2, "disagree": 0}, "on_each_pair's_order": {"agree": 1, "disagree": 0}, "mean_difference": -1.04, "mean_absolute_difference_as_percent_of_the_mean_size": 53.9, "mean_absolute_difference_in_changes_between_members_as_percent_of_their_mean_size": 4.2}, "r²SCAN against HSE06": {"on_each_member's_sign": {"agree": 2, "disagree": 0}, "on_each_pair's_order": {"agree": 1, "disagree": 0}, "mean_difference": -0.95, "mean_absolute_difference_as_percent_of_the_mean_size": 49.0, "mean_absolute_difference_in_changes_between_members_as_percent_of_their_mean_size": 3.3}}}]}